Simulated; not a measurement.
{"formula": "Sc4C3", "space_group": "I-43d", "property": "effective masses", "method": {"name": "r²SCAN without spin–orbit coupling or phonons, as the bare bands' conductivity masses, averaged over each edge's carriers at 300 K", "program": "The DFT code and BoltzTraP2 26.3.1"}, "notes": ["The distance to the next band is the least at one k-point, among the states within 0.1 eV of the edge.", "The remaining notes are on the crystal's structure and ground state.", "In an intermetallic compound, boride, carbide or silicide of a transition metal, the gap in r²SCAN can be too wide as well as too narrow."], "caution": "Some of these results are doubtful; see the notes after them.", "values": {"electron_mass_mₑ": 0.38, "electron_density_of_states_mass_mₑ": 0.95, "effective_density_of_conduction_states_at_300_K_per_cm3": 2.3e+19, "conduction_bottom_at": "Γ", "distance_to_the_next_conduction_band_eV": 0.0, "hole_mass_mₑ": 0.21, "hole_density_of_states_mass_mₑ": 0.49, "effective_density_of_valence_states_at_300_K_per_cm3": 8.5e+18, "valence_top_at": "Γ", "distance_to_the_next_valence_band_eV": 0.0}, "structure": {"cell": {"a": 7.203}, "sites": [["Sc", "16c", 0.0491, 0.0491, 0.0491], ["C", "12a", 0.375, 0, 0.25]], "relaxed_in": "r²SCAN", "starting_structure": "a calculated one from the Materials Project"}, "ground_state": {"method": "r²SCAN", "program": "dft", "energy_above_hull_meV_per_atom": 0, "magnetic_order": "none"}, "notes_on_the_results": {"notes": ["Two bands meet at the conduction bottom.", "Three bands meet at the valence top.", "The gap of these bands, 0.58 eV, is well under HSE06's with spin–orbit coupling, 1.01, so a light band's mass is probably too light."], "on_the_method": {"known_error": "These bands' gap is far from HSE06's, which our tests don't cover, and a light band's mass can then be off by a factor of two or more."}}, "run_times": {"this_property": ["r²SCAN single point with band energies, 3 runs (14 atoms, 5×5×5 k-mesh): from 13 s (bands at 20 k-points) to 37 s (bands at 65 k-points) on 4 vCPUs (Intel Xeon), summing to 82 s.", "r²SCAN single point with band energies, 3 runs (14 atoms, 5×5×5 k-mesh): from 15 s (bands at 93 k-points) to 35 s (bands at 320 k-points) on 16 vCPUs, summing to 79 s.", "BoltzTraP2, band interpolation and Boltzmann transport (14 atoms, 9 bands, 225 irreducible k-points): 12 s on 4 vCPUs (AMD EPYC).", "Together these used 27 vCPU-minutes."]}}